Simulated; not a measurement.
{"material": "amorphous GeO₂", "defect": "Ta in place of Ge", "method": "These results are calculated by density functional theory, in the hybrid HSE06 unless a key names another functional. The film is modelled by 6 periodic cells, with no surface, which were chosen from 11 for a low energy and a wide gap. First the learned potential PET-MAD-S 1.6 quenched them from the melt at about 60 K/ps, with springs to keep hot anions from pairing. r²SCAN then aged each by keeping whichever of over 100 local disturbances lowered it, and r²SCAN+rVV10 relaxed it to zero stress. Plain r²SCAN then relaxed its atoms once more. Each site is a random Ge atom of a cell. The film only relaxes about the defect, and isn't melted or annealed with it, so an impurity that was there during growth may be bonded otherwise. Our plane-wave PAW DFT code relaxed each charge at fixed volume and spin, first in r²SCAN (500 eV) from distorted starts and from the neighbouring charges' structures, and then in HSE06 (450 eV) from the best of those, at the k-point (¼, ¼, ¼), with Γ too for the band edges. Spin–orbit coupling and zero-point motion are left out. Charged cells have Kumagai and Oba's correction, and vertical levels that of Gake et al., both in our own code, with the film's dielectric constants from perturbation theory in r²SCAN, at Γ in one to three of its cells.", "known_error": "In our tests, mostly on vacancies, H and main-group guests in oxides and nitrides, a site's thermodynamic level in HSE06 moved by 0.05 eV in VASP at the same structures (root mean square), by 0.2 in a cell four times as large, and by 0.2 with 60% more starts, which moved a mean of six sites by 0.1. Most hardly moved, and a few by 1 eV or more. Those starts moved HSE06's vertical levels by 0.4 eV, and formation energies in both HSE06 and r²SCAN by 0.2, apart from two sites in Si₃N₄. Where we compared them, HSE06's gaps of such cells lay from about 1.5 eV under measured ones (SiO₂ and AlN) to about 1 over (Nb₂O₅), so whether a level near an edge is in a real film's gap isn't settled.", "check_against_measurements": "In HSE06, eleven vertical levels in amorphous oxides were 0.9 eV from measured absorption, photoemission and detrapping energies (root mean square), which misses our bar of 0.6, though an absorption also has the attraction that these leave out. The error in a change was 1.2 eV, against 2.1 for predicting none. HSE06's thermodynamic levels in two silicate glasses failed against redox potentials in melts: under 80% of pairs were in order, and changes were worse than predicting none. A melt compensates each charge and these cells don't, and the errors follow the defect's charge, by about 1 eV for each unit.", "warnings": [], "definitions": "A level is the Fermi level at which two relaxed charges are equal in energy, whatever barrier lies between them. A vertical level keeps the atoms of its first charge, and has no attraction between electron and hole. Each method's edges are its own highest filled and lowest empty levels of the same cell with nothing added. They can be tail states, and they and the film's own traps can lie on the miscoordinated atoms that a fast quench leaves. U is the level at which a charge gains an electron less that at which it loses one. It is given only at sites where every carrier is on or beside the defect, and the spin on the Ta changes in both steps with no bond between anions made or broken, so its mean needn't be the difference of the mean levels. A carrier counts as spread if under about half of it lies in a sphere of 15 atoms' volume. So small a cell can't hold a shallow, hydrogen-like state. A state with no unpaired electron is spin-restricted. Each method has its own state of each charge, which is the lowest that it found, except that one with a spread carrier has to be 0.7 eV lower to count, and one with a carrier trapped elsewhere 0.5 eV. Charges that weren't tried can be lower, as the film itself can trap further carriers. A bond is any contact within 0.45 Å of the covalent radii's sum that no third atom bridges at over 80°. Formation energies have the Fermi level at the method's own valence edge, and exchange atoms with bcc Ta and Ge. They leave out what the glass itself gained, where undoing the defect shows a gain. If the Ta held all the change, its formal valence would be the charge plus 4.", "charges_tried": ["+1", "0", "−1"], "sites": 6, "levels": [{"charges": "+1/0", "above_valence_edge_in_hse06_ev": {"mean": 4.74, "standard_deviation": 0.39, "sites": 6}, "below_conduction_edge_in_hse06_ev": {"mean": 0.48, "standard_deviation": 0.37, "sites": 6}, "above_valence_edge_by_site_in_hse06_ev": [5.22, 4.32, 4.5, 4.39, 4.9, 5.12], "above_valence_edge_where_all_carriers_are_on_or_beside_the_defect_in_hse06_ev": {"mean": 5.06, "standard_deviation": 0.23, "sites": 2}, "above_valence_edge_in_r2scan_ev": {"mean": 3.73, "standard_deviation": 0.42, "sites": 6}, "notes_on_hse06": ["At 4 of the 6 sites a carrier lies mainly on the film's atoms beyond the defect's first neighbours at charge 0, in a trap that the film has anyway or that the defect made."]}, {"charges": "0/−1", "above_valence_edge_in_hse06_ev": {"mean": 4.02, "standard_deviation": 0.49, "sites": 6}, "below_conduction_edge_in_hse06_ev": {"mean": 1.21, "standard_deviation": 0.52, "sites": 6}, "above_valence_edge_by_site_in_hse06_ev": [3.87, 3.77, 4.16, 3.9, 4.92, 3.49], "above_valence_edge_where_all_carriers_are_on_or_beside_the_defect_in_hse06_ev": {"mean": 4.39, "standard_deviation": 0.75, "sites": 2}, "above_valence_edge_in_r2scan_ev": {"mean": 3.06, "standard_deviation": 0.51, "sites": 6}, "notes_on_hse06": ["At 4 of the 6 sites a carrier lies mainly on the film's atoms beyond the defect's first neighbours at charge 0 and −1, in a trap that the film has anyway or that the defect made."]}, {"charges": "+1/−1", "above_valence_edge_in_hse06_ev": {"mean": 4.38, "standard_deviation": 0.31, "sites": 6}, "below_conduction_edge_in_hse06_ev": {"mean": 0.85, "standard_deviation": 0.32, "sites": 6}, "above_valence_edge_by_site_in_hse06_ev": [4.54, 4.04, 4.33, 4.14, 4.91, 4.31], "above_valence_edge_where_all_carriers_are_on_or_beside_the_defect_in_hse06_ev": {"mean": 4.73, "standard_deviation": 0.26, "sites": 2}, "above_valence_edge_in_r2scan_ev": {"mean": 3.4, "standard_deviation": 0.33, "sites": 6}, "notes_on_hse06": ["At 4 of the 6 sites a carrier lies mainly on the film's atoms beyond the defect's first neighbours at charge −1, in a trap that the film has anyway or that the defect made."]}], "vertical_levels": [{"from_charge": "0", "to_charge": "+1", "above_valence_edge_in_hse06_ev": {"mean": 3.65, "standard_deviation": 0.4, "sites": 2}, "below_conduction_edge_in_hse06_ev": {"mean": 1.65, "standard_deviation": 0.25, "sites": 2}, "above_valence_edge_by_site_in_hse06_ev": [3.93, null, null, null, 3.37, null], "notes_on_hse06": ["At 4 of the 6 sites there is no value, as a carrier lay away from the defect, the orbital nearest the gap wasn't the defect's, the changed state wasn't found on it, or a calculation failed. The mean leaves such sites out."]}, {"from_charge": "−1", "to_charge": "0", "above_valence_edge_in_hse06_ev": {"mean": 1.76, "standard_deviation": 0.1, "sites": 2}, "below_conduction_edge_in_hse06_ev": {"mean": 3.54, "standard_deviation": 0.26, "sites": 2}, "above_valence_edge_by_site_in_hse06_ev": [1.68, null, null, null, 1.83, null], "notes_on_hse06": ["At 4 of the 6 sites there is no value, as a carrier lay away from the defect, the orbital nearest the gap wasn't the defect's, the changed state wasn't found on it, or a calculation failed. The mean leaves such sites out."]}], "u_by_charge_in_hse06_ev": {"0": {"mean": -0.67, "standard_deviation": 0.98, "sites": 2}}, "states_in_hse06": [{"charge": "+1", "sites_where_it_is_the_lowest_of_the_charges_tried_somewhere_in_the_gap": 6, "sites_by_unpaired_electrons": {"0": 6}, "bonds_of_the_added_Ta": {"O": {"mean_number": 4.5, "mean_length_angstrom": 1.91}}, "formation_energy_in_r2scan_ev": {"mean": -6.03, "standard_deviation": 0.24, "sites": 6}}, {"charge": "0", "sites_by_where_its_carriers_lie": {"some trapped elsewhere in the film": 4, "on or beside the defect": 2}, "sites_where_it_is_the_lowest_of_the_charges_tried_somewhere_in_the_gap": 1, "sites_by_unpaired_electrons": {"1": 6}, "sites_by_element_with_most_spin": {"Ge": 4, "Ta": 2}, "the_guests_spin_and_bonds_are_of": "the 2 of these sites with no carrier elsewhere", "spin_on_the_added_Ta_where_the_state_has_unpaired_electrons": {"mean": 0.69, "standard_deviation": 0.06, "sites": 2}, "bonds_of_the_added_Ta": {"O": {"mean_number": 5.0, "mean_length_angstrom": 2.07}}, "formation_energy_in_r2scan_ev": {"mean": -2.29, "standard_deviation": 0.43, "sites": 6}}, {"charge": "−1", "sites_by_where_its_carriers_lie": {"some trapped elsewhere in the film": 4, "on or beside the defect": 2}, "sites_where_it_is_the_lowest_of_the_charges_tried_somewhere_in_the_gap": 6, "sites_by_unpaired_electrons": {"0": 6}, "the_guests_spin_and_bonds_are_of": "the 2 of these sites with no carrier elsewhere", "bonds_of_the_added_Ta": {"O": {"mean_number": 4.5, "mean_length_angstrom": 1.96}, "Ge": {"mean_number": 1.0, "mean_length_angstrom": 2.71}}, "formation_energy_in_r2scan_ev": {"mean": 0.77, "standard_deviation": 0.52, "sites": 6}}], "film": {"cells": 6, "atoms_in_a_cell": {"Ge": 36, "O": 72}, "atoms_of_all_its_cells_by_number_of_bonds_in_r2scan": {"Ge": {"4": 215, "5": 1}, "O": {"2": 431, "3": 1}}, "density_in_r2scan_rvv10_g_per_cm3": 3.62, "static_dielectric_constant_in_r2scan": 5.36, "electronic_dielectric_constant_in_r2scan": 2.6, "gap_in_hse06_ev": 5.22, "gap_in_r2scan_ev": 3.94, "cells_found_to_trap_one_hole_stably_with_nothing_added_in_hse06": "6 of 6", "level_of_that_hole_above_valence_edge_in_hse06_ev": {"mean": 0.5, "standard_deviation": 0.11, "sites": 6}, "cells_found_to_trap_one_electron_stably_with_nothing_added_in_hse06": "1 of 6"}, "run_times": ["a batch of r²SCAN relaxations in our DFT code, 88 runs (108 atoms): 17 to 1,537 s each on 16 vCPUs (AMD EPYC).", "a batch of r²SCAN single points in our DFT code, 6 runs (108 atoms): 11 to 20 s each on 16 vCPUs (AMD EPYC).", "a batch of HSE06 relaxations in our DFT code, 35 runs (108 atoms): 99 to 1,728 s each on 16 vCPUs (AMD EPYC).", "a batch of HSE06 single points in our DFT code, 8 runs (108 atoms): 38 to 518 s each on 16 vCPUs (AMD EPYC)."]}